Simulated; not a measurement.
{"formula": "V2FeAl", "space_group": "I4/mmm", "property": "relaxed structure and formation energy", "method": {"name": "r²SCAN", "program": "dft", "known_error": "On magnetic metals in our tests, it missed measured formation enthalpies by 0.08 eV per atom and volumes by 2% on average. Its competing phases and elements may have used any of our builds. Put on one zero, their energies agreed within 0.13 meV per atom in nine of ten, but about one magnetic run in fifty ended in another state."}, "notes": ["A learned potential took the relaxation's first steps, and DFT finished it. No distortion of lower symmetry was looked for, except any that an order of spins or orbitals brings, so the crystal may be unstable against one.", "The hull is built from a list of measured and predicted phases of these elements, in the same method. Most of those were relaxed by a learned potential and then loosely by DFT, which in a few left the potential's cell as it was.", "In our tests the cohesive energies of 22 transition metals missed by 0.4 eV per atom on average, and a compound carries its elements' errors in proportion.", "The states at the Fermi level are averaged over about 0.1 eV.", "A label such as V1 counts that element's sites, in the structure's order.", "The formation energy is relative to bcc V, ferromagnetic bcc Fe and fcc Al.", "r²SCAN puts the magnetic metals Cr, Fe and Co too low in energy beside many of their compounds, so one that has been made can seem unstable, most of all where that element is among its competing phases. In our tests, the formation energies of CoSb, Co₂P, Zr₂Co, HfCo₂, FeGe, FeSi and Cr₃Si lay about 0.1 to 0.2 eV per atom above measured ones, but those of Pt's alloys with Cr or Fe (CrPt₃, FePt, FePt₃ and Fe₃Pt) lay about as far below.", "r²SCAN can give a metal moments that are too large, or that the real one lacks, and can choose the wrong order."], "structure": {"cell": {"a": 4.194, "c": 12.006}, "sites": [["V", "4c", 0, 0.5, 0], ["V", "4e", 0, 0, 0.1302], ["Fe", "4d", 0, 0.5, 0.25], ["Al", "4e", 0, 0, 0.368]], "relaxed_in": "r²SCAN", "before_relaxation": {"source": "a calculated one from the Alexandria database", "space_group": "I4/mmm", "cell": {"a": 4.041, "c": 12.445}, "sites": [["V", "4c", 0, 0.5, 0], ["V", "4e", 0, 0, 0.1315], ["Fe", "4d", 0, 0.5, 0.25], ["Al", "4e", 0, 0, 0.3604]]}}, "values": {"formation_energy_eV_per_atom": -0.212, "energy_above_hull_meV_per_atom": 59, "cohesive_energy_eV_per_atom": 4.61, "band_gap_eV": 0.0, "states_at_fermi_level_per_eV_per_atom": 0.61, "unenhanced_sommerfeld_coefficient_mJ_per_K2_per_mol_of_atoms": 1.43, "density_g_per_cm3": 5.81, "volume_Å3_per_atom": 13.2, "magnetic_order": "ferrimagnetic", "kind_of_order_is_decided_in_this_method": true, "net_moment_μB_per_formula_unit": 2.66, "dimensions_of_bonding": 3, "is_polar": false, "nearest_neighbours_Å": {"Fe–Al": 2.53, "V–Fe": 2.54, "V–V": 2.62}, "neighbours": {"V1": "8 V (4 at 2.62 and 4 at 2.97 Å), 4 Al at 2.63 Å and 2 Fe at 3.00 Å", "V2": "4 Fe at 2.54 Å, 5 V (4 at 2.62 and 1 at 3.13 Å) and 5 Al (1 at 2.85 and 4 at 2.97 Å)", "Fe": "4 Al at 2.53 Å, 6 V (4 at 2.54 and 2 at 3.00 Å) and 4 Fe at 2.97 Å", "Al": "4 Fe at 2.53 Å and 9 V (4 at 2.63, 1 at 2.85 and 4 at 2.97 Å)"}, "shortest_distances_of_other_pairs_Å": {"Al–Al": 3.17}, "lowest_mixture_of_other_formulas": [{"formula": "V3Al", "space_group": "Fm-3m", "share_of_atoms": 0.5, "formation_energy_eV_per_atom": -0.278, "structure_is_from": "our own calculations"}, {"formula": "Fe2VAl", "space_group": "Fm-3m", "share_of_atoms": 0.5, "formation_energy_eV_per_atom": -0.264, "structure_is_from": "the Materials Project"}], "energy_above_that_mixture_meV_per_atom": 59}, "notes_on_the_results": {"notes": ["Another structure of this formula, one from the Materials Project in space group Cmm2, lies 92 meV per atom above the crystal."]}, "run_times": {"relaxation_and_ground_state": ["The learned potential PET-OMat, first guess at the structure, which DFT may not use (8 atoms): 10 s on 4 vCPUs (AMD EPYC).", "r²SCAN single point, 3 runs (8 atoms, spin-polarised): from 15 s (100 k-points) to 3.4 min (400 k-points, light settings) on 4 vCPUs (AMD EPYC), summing to 4.2 min.", "r²SCAN relaxation, 5 runs (spin-polarised): from 14 s (8 atoms, 400 k-points, 9 steps) to 31 s (16 atoms, 243 k-points, 10 steps) on 16 vCPUs, summing to 1.9 min.", "r²SCAN relaxation (8 atoms, 400 k-points, 6 steps): 15 s on 4 vCPUs (AMD EPYC).", "r²SCAN single point, 17 runs: from 9 s (8 atoms, 400 k-points, light settings) to 34 s (16 atoms, 200 k-points, spin-polarised, light settings) on 4 vCPUs (AMD EPYC), summing to 6.0 min.", "r²SCAN single point, 10 runs (spin-polarised): from 10 s (16 atoms, 200 k-points, light settings) to 26 s (16 atoms, 432 k-points) on 16 vCPUs (AMD EPYC), summing to 2.9 min.", "r²SCAN single point with band energies (8 atoms, 800 k-points, bands at 184 k-points, spin-polarised): 14 s on 16 vCPUs (AMD EPYC).", "Together these used 2.1 vCPU-hours."]}}